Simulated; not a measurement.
{"formula": "Ba3P4O13", "space_group": "P-1", "property": "effective masses", "method": {"name": "r²SCAN without spin–orbit coupling or phonons, as the bare bands' conductivity masses, averaged over each edge's carriers at 300 K", "program": "The DFT code and BoltzTraP2 26.3.1", "known_error": "We have no test on bands as narrow as its holes', whose masses depend strongly on the functional, and whose real carriers often hop as small polarons, while in our tests the electrons' masses of 12 semiconductors were 8% off HSE06's."}, "notes": ["A carrier's mass is the harmonic mean over directions.", "The distance to the next band is the least at one k-point, among the states within 0.1 eV of the edge.", "A density-of-states mass gives the effective density of states at 300 K, and can lie under the conductivity mass where a band isn't parabolic.", "Values are capped at 50 mₑ. A heavier mass is only rough, and the interpolation's noise can make it far too light.", "The remaining notes are on the crystal's structure and ground state.", "The gap in r²SCAN is typically 20 to 30% too narrow, by our tests."], "values": {"electron_mass_mₑ": 0.52, "electron_masses_by_direction_mₑ": {"at 14° from b": 0.49, "at 3° from the normal to the ab plane": 0.5, "along a": 0.58}, "electron_density_of_states_mass_mₑ": 0.51, "effective_density_of_conduction_states_at_300_K_per_cm3": 9.3e+18, "conduction_bottom_at": "Γ", "distance_to_the_next_conduction_band_eV": 0.73, "hole_mass_mₑ": 17, "hole_masses_by_direction_mₑ": {"at 10° from c": 7.1, "at 9° from a": 32, "at 8° from the normal to the ac plane": "over 50"}, "hole_density_of_states_mass_mₑ": 13, "effective_density_of_valence_states_at_300_K_per_cm3": 1.2e+21, "valence_top_at": "Γ", "distance_to_the_next_valence_band_eV": 0.0}, "structure": {"cell": {"a": 7.592, "b": 8.655, "c": 10.611, "alpha": 108.08, "beta": 104.58, "gamma": 102.47}, "sites": [["Ba", "1a", 0, 0, 0], ["Ba", "1f", 0.5, 0, 0.5], ["Ba", "2i", 0.1327, 0.221, 0.7287], ["Ba", "2i", 0.3492, 0.7695, 0.7707], ["P", "2i", 0.1626, 0.5413, 0.366], ["P", "2i", 0.1741, 0.2047, 0.3641], ["P", "2i", 0.3418, 0.8191, 0.1453], ["P", "2i", 0.3481, 0.4802, 0.1355], ["O", "2i", 0.0314, 0.8847, 0.7408], ["O", "2i", 0.0383, 0.5155, 0.7338], ["O", "2i", 0.1925, 0.4091, 0.439], ["O", "2i", 0.2021, 0.8363, 0.224], ["O", "2i", 0.2051, 0.1439, 0.4851], ["O", "2i", 0.2153, 0.3074, 0.0318], ["O", "2i", 0.2303, 0.715, 0.483], ["O", "2i", 0.3011, 0.6136, 0.0688], ["O", "2i", 0.3112, 0.5418, 0.283], ["O", "2i", 0.3114, 0.8841, 0.0267], ["O", "2i", 0.3245, 0.2027, 0.2947], ["O", "2i", 0.4421, 0.4983, 0.8221], ["O", "2i", 0.4489, 0.1035, 0.7558]], "relaxed_in": "r²SCAN", "starting_structure": "a measured one from the Crystallography Open Database"}, "ground_state": {"method": "r²SCAN", "program": "dft", "energy_above_hull_meV_per_atom": 1, "magnetic_order": "none"}, "notes_on_the_results": {"notes": ["Holes, whose edge lies at Γ: 7.13 mₑ at 10° from c, 32.5 at 9° from a and 99 at 8° from the normal to the ac plane, with a harmonic mean of 16.6. Their density-of-states mass, with all bands and valleys, is 13.2 mₑ. At the edge's own wavevector, the next band lies 0.09 eV lower. Among the states within 0.1 eV of the edge, that vertical distance falls to zero."]}, "run_times": {"this_property": ["r²SCAN single point with band energies, 6 runs (40 atoms, 18 k-points): from 13 s (bands at 1 k-point) to 64 s (bands at 264 k-points) on 16 vCPUs (AMD EPYC), summing to 4.5 min.", "BoltzTraP2, band interpolation and Boltzmann transport (40 atoms, 8 bands, 489 irreducible k-points): 5 s on 4 vCPUs (AMD EPYC).", "Together these used 73 vCPU-minutes."]}}